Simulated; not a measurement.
{"formula": "Na5TlSn3", "space_group": "P2_1/c", "property": "relaxed structure and formation energy", "method": {"name": "r²SCAN", "program": "dft", "known_error": "On alloys and other crystals with few anions or none in our tests, it missed measured formation enthalpies by 0.05 eV per atom and volumes by 1.5% on average. Its competing phases and elements may have used any of our builds. Put on one zero, their energies agreed within 0.13 meV per atom in nine of ten, but about one magnetic run in fifty ended in another state."}, "notes": ["A learned potential took the relaxation's first steps, and DFT finished it. No distortion of lower symmetry was looked for, except any that an order of spins or orbitals brings, so the crystal may be unstable against one.", "The values with spin–orbit coupling rest on a further run, with no atom moved. All the others leave it out.", "The hull is built from a list of measured and predicted phases of these elements, in the same method. Most of those were relaxed by a learned potential and then loosely by DFT, which in a few left the potential's cell as it was.", "Without spin–orbit coupling, which lowers free atoms of Tl, Pb, Bi and Po, the cohesive energy is too high.", "A label such as Na1 counts that element's sites, in the structure's order.", "The formation energy is relative to bcc Na, hcp Tl and grey Sn.", "Our list of phases has no other structure of this formula, so none was compared."], "caution": "Some of these results are doubtful; see the notes after them.", "values": {"formation_energy_eV_per_atom": -0.255, "energy_above_hull_meV_per_atom": 0, "cohesive_energy_eV_per_atom": 2.17, "band_gap_eV": 0.45, "gap_is_direct": false, "least_direct_gap_eV": 0.54, "density_g_per_cm3": 4.12, "volume_Å3_per_atom": 30.23, "magnetic_order": "none", "formation_energy_with_spin_orbit_eV_per_atom": -0.261, "band_gap_with_spin_orbit_eV": 0.44, "least_direct_gap_with_spin_orbit_eV": 0.53, "dimensions_of_bonding": 3, "is_polar": false, "nearest_neighbours_Å": {"Sn–Sn": 2.91, "Tl–Sn": 3.12, "Na–Sn": 3.13, "Na–Tl": 3.18}, "neighbours": {"Na1": "1 Tl at 3.22 Å, 5 Sn at 3.24 to 3.64 Å and 6 Na at 3.65 to 3.94 Å", "Na2": "5 Sn at 3.15 to 3.56 Å, 2 Tl at 3.18 and 3.89 Å and 7 Na at 3.47 to 4.16 Å", "Na3": "3 Sn (1 at 3.18, 1 at 3.23 and 1 at 3.36 Å), 3 Tl (1 at 3.18, 1 at 3.38 and 1 at 3.99 Å) and 5 Na at 3.69 to 3.98 Å", "Na4": "4 Sn at 3.13 to 3.49 Å and 8 Na at 3.39 to 4.16 Å", "Na5": "4 Sn at 3.28 to 3.77 Å, 2 Tl at 3.28 and 3.86 Å and 7 Na at 3.39 to 4.10 Å", "Tl": "3 Sn (1 at 3.12 and 2 at 3.13 Å) and 8 Na (5 at 3.18 to 3.38 and 3 at 3.86 to 3.99 Å)", "Sn1, Sn2 and Sn3": "2 Sn at 2.91 to 2.98 Å, 1 Tl at 3.12 to 3.13 Å and 7 Na at 3.13 to 3.77 Å"}, "lowest_mixture_of_other_formulas": [{"formula": "NaSn", "space_group": "I4_1/acd", "share_of_atoms": 0.4, "formation_energy_eV_per_atom": -0.263, "structure_is_from": "the Materials Project"}, {"formula": "Na11Sn6", "space_group": "Cmcm", "share_of_atoms": 0.378, "formation_energy_eV_per_atom": -0.255, "structure_is_by_analogy": true}, {"formula": "NaTl", "space_group": "Fd-3m", "share_of_atoms": 0.222, "formation_energy_eV_per_atom": -0.165, "structure_is_from": "the Materials Project"}], "energy_above_that_mixture_meV_per_atom": -16}, "structure": {"cell": {"a": 7.251, "b": 13.686, "c": 11.357, "beta": 105.07}, "sites": [["Na", "4e", 0.0428, 0.088, 0.3451], ["Na", "4e", 0.0685, 0.1919, 0.0302], ["Na", "4e", 0.3386, 0.5544, 0.6595], ["Na", "4e", 0.38, 0.6096, 0.0259], ["Na", "4e", 0.4369, 0.6852, 0.3723], ["Tl", "4e", 0.223, 0.024, 0.8868], ["Sn", "4e", 0.0572, 0.6685, 0.7836], ["Sn", "4e", 0.2683, 0.0884, 0.6315], ["Sn", "4e", 0.3402, 0.2338, 0.825]], "relaxed_in": "r²SCAN", "before_relaxation": {"source": "a calculated one from the Materials Project", "space_group": "P2_1/c", "cell": {"a": 7.259, "b": 13.622, "c": 11.35, "beta": 105.07}, "sites": [["Na", "4e", 0.0417, 0.0874, 0.3454], ["Na", "4e", 0.0616, 0.1889, 0.032], ["Na", "4e", 0.3449, 0.5549, 0.6607], ["Na", "4e", 0.3764, 0.609, 0.026], ["Na", "4e", 0.4434, 0.6872, 0.3718], ["Tl", "4e", 0.2224, 0.0225, 0.8874], ["Sn", "4e", 0.0588, 0.6687, 0.7806], ["Sn", "4e", 0.2648, 0.09, 0.6314], ["Sn", "4e", 0.337, 0.2346, 0.8277]]}}, "notes_on_the_results": {"notes": ["With a gap as narrow as this crystal's, r²SCAN can put the wrong valley lowest, as it does in Ge.", "The relaxed crystal is itself among the listed phases, one from the Materials Project, and the Materials Project or the COD lists a sample in its space group.", "No moments survive from a start with parallel spins.", "The band gap is indirect, from a point near k = (0.16, 0, −0.54) to Γ. The least direct gap lies at a point near k = (0.08, 0, −0.49). Here k is in the reciprocal axes of the conventional cell.", "Spin–orbit coupling changes the gap by at most a third, and on average narrows the direct gaps by under a third of the least one, so the bands are taken not to be inverted by it. Its band edges weren't searched for again with spin–orbit coupling, so its gap with that may be too wide.", "In r²SCAN, a gap as narrow as this crystal's is often half the real one, or less."]}, "run_times": {"relaxation_and_ground_state": ["The learned potential PET-MAD, first guess at the structure, which DFT may not use (36 atoms): 12 s on 4 vCPUs (AMD EPYC).", "r²SCAN single point, 3 runs (36 atoms): from 12 s (12 k-points) to 29 s (40 k-points) on 16 vCPUs (AMD EPYC), summing to 67 s.", "r²SCAN relaxation (36 atoms, 20 k-points, 7 steps): 32 s on 16 vCPUs (AMD EPYC).", "r²SCAN single point with band energies, 2 runs (36 atoms, 24 k-points): 26 s (bands at 24 k-points) and 54 s (bands at 72 k-points) on 16 vCPUs (AMD EPYC).", "r²SCAN+SOC single point with band energies (36 atoms, 12 k-points, bands at 15 k-points): 75 s on 16 vCPUs (AMD EPYC).", "Together these used 69 vCPU-minutes."]}}